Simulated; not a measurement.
{"formula": "Sc2NiCu", "space_group": "P4/mmm", "property": "Bader charges", "method": {"name": "r²SCAN, with Bader's analysis of the density", "program": "our DFT code", "known_error": "In our tests on over 100 crystals, our DFT code's and VASP's mean charges of an element differed by 0.01 e in the median, and by about 0.3 e at most, in perchlorates, where our DFT code's match a calculation with all the electrons."}, "notes": ["A Bader charge is not an oxidation state: in a salt it's usually smaller, and in an alloy it also counts how the atoms share the space.", "Our own script averages the atoms' charges, and gives any maximum of the density on a bond between two like atoms of a non-metal or metalloid to those atoms.", "Electrons between the atoms, as in an electride, count as an atom's unless the density has a maximum there."], "structure": {"cell": {"a": 4.514, "c": 3.187}, "sites": [["Sc", "2e", 0, 0.5, 0.5], ["Ni", "1a", 0, 0, 0], ["Cu", "1c", 0.5, 0.5, 0]], "relaxed_in": "r²SCAN", "starting_structure": "a calculated one from the Alexandria database"}, "values": {"mean_charges_e": {"Sc": 1.49, "Ni": -1.56, "Cu": -1.42}, "mean_basin_volumes_Å3": {"Sc": 11.2, "Ni": 21.6, "Cu": 21.0}}, "ground_state": {"method": "r²SCAN", "program": "our DFT code", "energy_above_hull_meV_per_atom": 9, "magnetic_order": "none"}, "run_times": {"this_property": ["Our DFT code, r²SCAN single point with Bader charges (4 atoms, 3,328 k-points): 26 s on 4 vCPUs (Intel Xeon)."]}}